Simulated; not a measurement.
{"formula": "TaFe2B2", "space_group": "P2_1/m", "property": "magnetic ground state among collinear orders", "method": {"name": "r²SCAN", "program": "dft", "known_error": "On metals of V to Ni other than oxides and halides in our tests, it told rightly whether a magnet has a net moment or is an antiferromagnet in 82 of 96, made strong magnets' net moments 14% too large on average, and gave moments to 13 of 22 that have no magnetic order. Its competing phases and elements may have used any of our builds. Put on one zero, their energies agreed within 0.13 meV per atom in nine of ten, but about one magnetic run in fifty ended in another state."}, "notes": ["The moments are spins alone, and a site's is that within a sphere whose radius is about 0.4 of its atom's shortest bond.", "A label such as Fe1 counts that element's sites, in the structure's order.", "The values with spin–orbit coupling rest on a further run, with no atom moved and the spins started along c. All the others leave it out.", "Moments that are too large can reverse the polarisation's sign, as they do in iron.", "r²SCAN puts the magnetic metals Cr, Fe and Co too low in energy beside many of their compounds, so one that has been made can seem unstable, most of all where that element is among its competing phases.", "In our tests r²SCAN made most magnetic metals' net moments too large, a few by over half. A weak moment can be several times too large, and even a large one may not be real."], "caution": "Some of these results are doubtful; see the notes after them.", "values": {"magnetic_order": "ferrimagnetic", "kind_of_order_is_decided_in_this_method": false, "net_moment_μB_per_formula_unit": 0.73, "magnetisation_T": 0.17, "site_moments_μB": {"Ta": -0.07, "Fe1": -1.13, "Fe2": 1.99, "B1": -0.05, "B2": 0.03}, "spin_polarisation_at_fermi_level_percent": -18, "with_spin_orbit": {"sizes_of_spin_moments_μB": {"Fe": {"from": 1.13, "to": 1.99}}, "net_spin_moment_μB_per_formula_unit": 0.72}, "without_it_on_the_same_k_points": {"sizes_of_spin_moments_μB": {"Fe": {"from": 1.14, "to": 1.99}}, "net_spin_moment_μB_per_formula_unit": 0.72}, "list_of_orders": [{"order": "the ground state's order (spins opposed in none of the Fe2–Fe2 pairs at 2.41 Å, none of the Fe1–Fe1 pairs at 2.49 Å and all of the Fe1–Fe2 pairs at 3.83 Å)", "energy_meV_per_magnetic_atom": -0.4}, {"order": "parallel spins", "energy_meV_per_magnetic_atom": 0}, {"order": "spins opposed in none of the Fe2–Fe2 pairs at 2.41 Å, all of the Fe1–Fe1 pairs at 2.49 Å and none of the Fe1–Fe2 pairs at 3.83 Å", "energy_meV_per_magnetic_atom": 7.0}, {"order": "spins opposed in all of the Fe2–Fe2 pairs at 2.41 Å, none of the Fe1–Fe1 pairs at 2.49 Å and half of the Fe1–Fe2 pairs at 3.83 Å", "energy_meV_per_magnetic_atom": 169}]}, "structure": {"cell": {"a": 3.752, "b": 3.014, "c": 8.82, "beta": 95.99}, "sites": [["Ta", "2e", 0.1863, 0.25, 0.2442], ["Fe", "2e", 0.3505, 0.25, 0.9009], ["Fe", "2e", 0.7505, 0.25, 0.5025], ["B", "2e", 0.29, 0.25, 0.6646], ["B", "2e", 0.8689, 0.25, 0.9793]], "relaxed_in": "r²SCAN", "starting_structure": "a calculated one from the Alexandria database"}, "ground_state": {"method": "r²SCAN", "program": "dft", "energy_above_hull_meV_per_atom": 145}, "notes_on_the_results": {"notes": ["By their coarse meshes of k-points, the list's energies can be several meV off.", "The polarisation is averaged over about 0.1 eV, and is negative since it favours the minority spin.", "Another structure of this formula, one from Alexandria in space group I4/mmm, lies 90 meV per atom below the crystal.", "The magnetic order is undecided, since the lowest states are too close to rank with confidence. One of them has a net moment of 2.9 μB per formula unit, and the values are for another. Spins are parallel out to 3.75 Å, and opposed in all of the Fe1–Fe2 pairs at 3.85 Å and in all at 3.97 Å.", "This is the lowest state found from 33 collinear starts. The list's distances and energies, per Fe, are from rougher runs with fewer k-points, on the structure relaxed from parallel spins. With the two compared states relaxed and with the full k-points, this state lies 2.5 meV per Fe below parallel spins. The list leaves out further states, from +8.9 up."]}}